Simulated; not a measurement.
{"formula": "Sc5Ir6Sn", "space_group": "Immm", "property": "Mössbauer parameters", "of": {"nucleus": "193Ir"}, "method": {"name": "r²SCAN", "program": "dft", "known_error": "These runs use the DFT code's usual PAW data, as the ground state did."}, "notes": ["The hyperfine field rests on the calculated magnetic order, leaves out its orbital and dipolar parts, which can be as large, and isn't given as a value. It has hardly been tested at this nucleus, and may be several times off.", "Spin–orbit coupling is left out, which can move the gradients at and beside Ir and Sn. In our tests it moved some heavy elements' by next to nothing, and Bi's in Bi₂Se₃ by over half.", "The gradients are those of the magnetic state, whose order, uneven filling of the orbitals or slight distortion can give a site a gradient or an asymmetry that the structure's symmetry forbids."], "caution": "The crystal's structure or ground state is in some doubt; see the notes after the results.", "values": {"sites": {"Ir1": {"isomer_shift_mm_per_s": 0.27, "quadrupole_splitting_mm_per_s": 0.77, "Vzz_1e21_V_per_m2": 5.02, "asymmetry": 0.04, "Vzz_axis": "along c", "contact_hyperfine_field_T": null}, "Ir2": {"isomer_shift_mm_per_s": 0.7, "quadrupole_splitting_mm_per_s": -0.94, "Vzz_1e21_V_per_m2": -5.84, "asymmetry": 0.49, "Vzz_axis": "at 66° to its shortest bond (to Sc)", "contact_hyperfine_field_T": null}}, "mean_isomer_shift_mm_per_s": 0.56}, "structure": {"cell": {"a": 4.582, "b": 6.323, "c": 13.763}, "sites": [["Sc", "2a", 0, 0, 0], ["Sc", "4i", 0, 0, 0.3354], ["Sc", "4j", 0.5, 0, 0.1679], ["Ir", "4h", 0, 0.2543, 0.5], ["Ir", "8l", 0, 0.2484, 0.1675], ["Sn", "2d", 0.5, 0, 0.5]], "relaxed_in": "r²SCAN", "starting_structure": "a guess, made by putting other elements into another crystal's structure, and relaxing or resizing it with learned potentials"}, "ground_state": {"method": "r²SCAN", "program": "dft", "energy_above_hull_meV_per_atom": 33, "magnetic_order": "ferromagnetic", "kind_of_order_is_decided_in_this_method": false}, "notes_on_the_results": {"notes": ["The parameters are for atoms at rest. Velocities are for the γ ray of 73 keV. The splitting has the sign of eQVzz, for the ground level's tabulated quadrupole moment Q of +751 mb (Stone, IAEA, INDC(NDS)-0833, 2021). A site's number counts its element's sites in the structure's order.", "At Ir1 the calculation gives a contact hyperfine field of +45.7 T, counted as positive along the crystal's net spin moment.", "At Ir2 the calculation gives a contact hyperfine field of +48.8 T, counted as positive along the crystal's net spin moment.", "By Löwdin's projections in the DFT code, Ir1's d orbitals hold 8.16 electrons, and dxy + dx²−y² − (dxz + dyz)/2 − dz² is −0.03, with z along the axis of Vzz; Ir2's d orbitals hold 8.13 electrons, and dxy + dx²−y² − (dxz + dyz)/2 − dz² is +0.02, with z along the axis of Vzz. These counts move charge from anions to cations, so they compare only between sites with like neighbours, and to about 0.03 electron. A positive imbalance makes Vzz more positive, but uneven p orbitals, which aren't counted, often outweigh it.", "The isomer shift is against Ir metal, from the density at the nucleus by a straight line that is fitted to the measured shifts of 7 sites. So few sites make the known error itself unsure, and five of them are complex ions, which we calculated in salts of our own choice.", "The remaining notes are on the crystal's structure and ground state.", "The magnetic order is undecided, since the lowest states are too close to rank with confidence. DFT often gives a metal weak moments that the real one lacks, so this one's may not be real.", "The moments vanish in a run with spin–orbit coupling, so the magnetic order that is given may exist only without it."]}, "run_times": {"this_property": ["r²SCAN single point with electric field gradients (12 atoms, 960 k-points, spin-polarised): 2.3 min on 16 vCPUs (Intel Xeon).", "r²SCAN single point with electric field gradients on a coarser k-mesh as a check (12 atoms, 480 k-points, spin-polarised): 4.7 min on 4 vCPUs (Intel Xeon).", "r²SCAN single point (12 atoms, 480 k-points, spin-polarised): 41 s on 16 vCPUs (AMD EPYC).", "Together these used 67 vCPU-minutes."]}}